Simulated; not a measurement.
{"material": "MoNiP", "space_group": "P-62m (189)", "method": "Plane-wave PAW DFT in our DFT code, on a perfect, fully ordered crystal, which may really be disordered, or stable only at another pressure or temperature. The main method, r²SCAN, relaxed it at 0 K within its space group, and searched its primitive cell for a lower electronic or magnetic state. Its Fermi surface is in r²SCAN, PBEsol, LAK (the meta-GGA of Lebeda, Aschebrock and Kümmel), HSE06 and r²SCAN with spin–orbit coupling, all from that structure and any moments, with no further search. Spin–orbit coupling is left out unless it's named. The interpolated bands were cut into sheets at a row of energies, for a thermal mean at 295 K, and Chambers's formula was summed over the electrons' semiclassical orbits on them, without magnetic breakdown. Except in any section on phonons, the scattering isn't calculated. Every state is assumed to have either the same mean free path λ or the same relaxation time, whose size then cancels from the weak-field Hall coefficient.", "definitions": "The Hall tensor R is that of E = (R B) × J, and is negative for electrons. Its mean is a third of its trace. The Hall density is 1/|eR|, from that mean, and counts the carriers only for a single round pocket. ρλ is the resistivity times an equal path, and its mean is that of the mean conductivity. The Hall mobility is the size of the mean R over the mean resistivity, so in an anisotropic metal it mixes directions. It's left out where the anisotropy is extreme, or puts it above the mobility for every choice of axes. The ballistic conductance is per area of the named plane. x lies along a, y in the plane of a and b, and z at right angles to both.", "tests": "Our tests, as shares of a Hall tensor's largest component (or of 0.5e-10 m³/C, if that is more), for assumed scattering: in the main method, finer meshes and sheets moved about 4,000 metals' tensors at 0 K by a median 0.3%, about one in 100 by over 10%, and the worst by 56%. Our own sum over the triangles stands in for the orbits where the usual sheets failed, where ρλ differs over tenfold between directions, or where the tensors at 0 and 295 K lie very far apart. In PBEsol, VASP with BoltzTraP2 repeated 131 cells of up to 8 atoms within a median 2.5% for equal paths and 5% for equal times, though a tenth were over about 20% off, and the worst 73%. The finer settings moved the mean transverse magnetoresistance at 100 T nm by a median 0.3% of itself and up to 20%, where it's over 0.001%. HSE06's k-mesh is twice as coarse as the others', and neither it nor the phonons' meshes were tested.", "lab_check": "Our Hall coefficients missed their lab check, which was fixed beforehand for equal paths. In 15 nonmagnetic compounds at room temperature, two of them silicides and none an aluminide, the main method's differed from the measured ones by a median 59%, with one sign wrong, and 5 of 14 elements' signs were wrong too. For equal times the compounds' differed by 57%, with no sign wrong. With the phonons' own scattering they differed by 39%, with no sign wrong, in the 14 that gave a value. Most of the measurements are of films or were read off figures, and three doubtful ones were left out. Other studies of three of our worst misses, which we looked for only afterwards, differ from those used by up to tenfold and lie nearer to ours, so these figures may overstate our errors up to twofold.", "series": ["Crystals in P-62m with 3 Ni, 1+2 P and 3 X in the primitive cell: Hall coefficients", "Crystals in P-62m with 3 Mo, 1+2 P and 3 X in the primitive cell: Hall coefficients"], "doubts": ["Some of these results are doubtful; see the notes after them."], "with_the_phonons'_scattering": "Its phonons weren't calculated, so its stability is unchecked too.", "Hall_coefficient_at_295_K_for_assumed_scattering_1e-10_m3_C": {"r²SCAN": {"equal_mean_free_paths": {"field along a": -5.68, "field along c": -6.01, "mean": -5.79}, "equal_relaxation_times": {"field along a": -9.87, "field along c": -10.0, "mean": -9.92}}, "PBEsol": {"equal_mean_free_paths": {"field along a": -4.92, "field along c": -5.9, "mean": -5.25}, "equal_relaxation_times": {"field along a": -8.99, "field along c": -9.65, "mean": -9.21}}, "LAK": {"equal_mean_free_paths": {"field along a": -6.06, "field along c": -6.03, "mean": -6.05}, "equal_relaxation_times": {"field along a": -10.4, "field along c": -10.2, "mean": -10.4}}, "HSE06": {"equal_mean_free_paths": {"field along a": -6.59, "field along c": -5.48, "mean": -6.22}, "equal_relaxation_times": {"field along a": -10.6, "field along c": -10.0, "mean": -10.4}}, "r²SCAN with spin–orbit coupling": {"equal_mean_free_paths": {"field along a": -5.91, "field along c": -6.08, "mean": -5.96}, "equal_relaxation_times": {"field along a": -10.3, "field along c": -10.3, "mean": -10.3}}}, "its_mean_for_equal_paths": {"sign": "All 5 methods with a value have it negative, though they share that assumption.", "range_across_methods_1e-10_m3_C": 0.97, "as_percent_of_their_mean_size": 17.0}, "from_that_mean": {"r²SCAN": {"sign": "as of electrons", "Hall_density_1e22_per_cm3": 1.08, "Hall_density_per_atom": 0.131, "Hall_mobility_for_each_nm_of_path_cm2_V_s": 3.51}, "PBEsol": {"sign": "as of electrons", "Hall_density_1e22_per_cm3": 1.19, "Hall_density_per_atom": 0.144, "Hall_mobility_for_each_nm_of_path_cm2_V_s": 3.23}, "LAK": {"sign": "as of electrons", "Hall_density_1e22_per_cm3": 1.03, "Hall_density_per_atom": 0.125, "Hall_mobility_for_each_nm_of_path_cm2_V_s": 3.62}, "HSE06": {"sign": "as of electrons", "Hall_density_1e22_per_cm3": 1.0, "Hall_density_per_atom": 0.122, "Hall_mobility_for_each_nm_of_path_cm2_V_s": 3.7}, "r²SCAN with spin–orbit coupling": {"sign": "as of electrons", "Hall_density_1e22_per_cm3": 1.05, "Hall_density_per_atom": 0.127, "Hall_mobility_for_each_nm_of_path_cm2_V_s": 3.56}}, "by_band_in_r²SCAN_for_equal_paths": {"about": "The bands near the Fermi level, upwards in energy, but for those with next to no part. Two that a screw axis sticks together on a face of the zone count as one.", "bands": [{"percent_of_the_conductivity": 0.9, "part_of_the_mean_Hall_coefficient_1e-10_m3_C": 0.311}, {"percent_of_the_conductivity": 67.5, "part_of_the_mean_Hall_coefficient_1e-10_m3_C": -3.64}, {"percent_of_the_conductivity": 21.0, "part_of_the_mean_Hall_coefficient_1e-10_m3_C": -1.49}, {"percent_of_the_conductivity": 10.6, "part_of_the_mean_Hall_coefficient_1e-10_m3_C": -0.962}]}, "magnetoresistance": {"about": "The rise of the resistivity in a field, in % and to no finer than 0.001, for equal paths. It depends only on the field times the path. A mean is over fields and currents along x, y and z. These values have no lab check.", "transverse_mean": {"r²SCAN": {"100 T nm": 0.8, "1000 T nm": 23.0}, "PBEsol": {"100 T nm": 0.94, "1000 T nm": 25.0}, "LAK": {"100 T nm": 0.77, "1000 T nm": 22.0}, "HSE06": {"100 T nm": 0.63, "1000 T nm": 19.0}, "r²SCAN with spin–orbit coupling": {"100 T nm": 0.83, "1000 T nm": 23.0}}, "longitudinal_mean": {"r²SCAN": {"100 T nm": 0.25, "1000 T nm": 5.2}, "PBEsol": {"100 T nm": 0.28, "1000 T nm": 5.5}, "LAK": {"100 T nm": 0.27, "1000 T nm": 5.6}, "HSE06": {"100 T nm": 0.26, "1000 T nm": 5.9}, "r²SCAN with spin–orbit coupling": {"100 T nm": 0.26, "1000 T nm": 5.4}}, "in_r²SCAN_at_100_T_nm": {"field along x": {"current along x": 0.27, "current along y": 0.59, "current along z": 0.98}, "field along y": {"current along x": 0.59, "current along y": 0.27, "current along z": 0.98}, "field along z": {"current along x": 0.83, "current along y": 0.83, "current along z": 0.22}}}, "Fermi_surface": {"r²SCAN": {"rho_lambda_1e-16_ohm_m2": {"along a": 16.1, "along c": 17.3, "mean": 16.5}, "mean_speed_1e5_m_s": 2.39, "ballistic_conductance_1e15_S_m2": {"(0001)": 0.435, "(10-10)": 0.457, "(11-20)": 0.458, "(10-11)": 0.45}}, "PBEsol": {"rho_lambda_1e-16_ohm_m2": {"along a": 16.0, "along c": 16.8, "mean": 16.2}, "mean_speed_1e5_m_s": 2.3, "ballistic_conductance_1e15_S_m2": {"(0001)": 0.445, "(10-10)": 0.463, "(11-20)": 0.463, "(10-11)": 0.459}}, "LAK": {"rho_lambda_1e-16_ohm_m2": {"along a": 16.2, "along c": 17.8, "mean": 16.7}, "mean_speed_1e5_m_s": 2.37, "ballistic_conductance_1e15_S_m2": {"(0001)": 0.427, "(10-10)": 0.453, "(11-20)": 0.454, "(10-11)": 0.443}}, "HSE06": {"rho_lambda_1e-16_ohm_m2": {"along a": 16.3, "along c": 18.0, "mean": 16.8}, "mean_speed_1e5_m_s": 2.93, "ballistic_conductance_1e15_S_m2": {"(0001)": 0.42, "(10-10)": 0.45, "(11-20)": 0.45, "(10-11)": 0.44}}, "r²SCAN with spin–orbit coupling": {"rho_lambda_1e-16_ohm_m2": {"along a": 16.2, "along c": 17.9, "mean": 16.8}, "mean_speed_1e5_m_s": 2.35, "ballistic_conductance_1e15_S_m2": {"(0001)": 0.423, "(10-10)": 0.451, "(11-20)": 0.452, "(10-11)": 0.441}}}, "at_0_K": {"Hall_coefficient_1e-10_m3_C": {"r²SCAN": {"equal_mean_free_paths": {"field along a": -6.3, "field along c": -5.82, "mean": -6.14}, "equal_relaxation_times": {"field along a": -9.89, "field along c": -9.93, "mean": -9.9}}}, "largest_change_of_a_component_with_finer_meshes_and_sheets_in_r²SCAN": {"equal_mean_free_paths": {"1e-10_m3_C": 0.021, "percent_of_the_largest_component": 0.3}, "equal_relaxation_times": {"1e-10_m3_C": 0.014, "percent_of_the_largest_component": 0.1}}}, "copper_calculated_likewise": {"Hall_coefficient_at_295_K_1e-10_m3_C": {"with_the_phonons'_scattering": {"r²SCAN": -0.399, "PBEsol": -0.389, "RPBE": -0.477}, "equal_mean_free_paths": {"r²SCAN": -0.357, "PBEsol": -0.358, "LAK": -0.35, "HSE06": -0.375}, "equal_relaxation_times": {"r²SCAN": -0.452, "PBEsol": -0.453, "LAK": -0.444, "HSE06": -0.472}}, "transverse_magnetoresistance_at_100_T_nm_percent": {"r²SCAN": 0.027, "PBEsol": 0.027, "LAK": 0.027, "HSE06": 0.028}}, "structure_in_r²SCAN": {"conventional_cell": {"lengths_A": [5.8103, 5.8103, 3.7331], "angles_deg": [90.0, 90.0, 120.0]}, "primitive_vectors_A": [[5.8103, 0.0, 0.0], [-2.9052, 5.0319, 0.0], [0.0, 0.0, 3.7331]], "fractional_sites": [["Mo", 0.4141, 0.0, 0.0], ["Mo", 0.0, 0.4141, 0.0], ["Mo", 0.5859, 0.5859, 0.0], ["Ni", 0.7491, 0.0, 0.5], ["Ni", 0.0, 0.7491, 0.5], ["Ni", 0.2509, 0.2509, 0.5], ["P", 0.0, 0.0, 0.0], ["P", 0.3333, 0.6667, 0.5], ["P", 0.6667, 0.3333, 0.5]]}, "notes_on_the_results": {"doubts": ["In HSE06 the program warned of a possible lower state, with a gap or unpaired spins, though true metals can get that warning too. None was searched for."]}, "run_times": ["r²SCAN relaxation of the crystal, with a search for lower electronic states, in our DFT code (9 atoms): 296 s on 32 vCPUs (Intel Xeon).", "r²SCAN Fermi sheets at 295 K, with their orbits in a magnetic field, in our DFT code (9 atoms): 79 s on 16 vCPUs (AMD EPYC).", "r²SCAN Fermi sheets at 0 K, with their orbits in a magnetic field, in our DFT code, 2 runs (9 atoms): 21 to 37 s each on 16 vCPUs (Intel Xeon).", "PBEsol Fermi sheets at 295 K, with their orbits in a magnetic field, in our DFT code (9 atoms): 61 s on 16 vCPUs (AMD EPYC 9R45).", "LAK Fermi sheets at 295 K, with their orbits in a magnetic field, in our DFT code (9 atoms): 48 s on 16 vCPUs (AMD EPYC).", "HSE06 Fermi sheets at 295 K, with their orbits in a magnetic field, in our DFT code (9 atoms): 92 s on 16 vCPUs (AMD EPYC).", "r²SCAN with spin–orbit coupling Fermi sheets at 295 K, with their orbits in a magnetic field, in our DFT code (9 atoms): 139 s on 16 vCPUs (AMD EPYC)."]}